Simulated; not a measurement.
{"formula": "RbAuI3", "space_group": "C2/m", "property": "the band gap in LAK, TASK, mTASK or HLE17, semilocal stand-ins for a hybrid", "method": {"name": "a meta-GGA made for gaps, starting from the crystal as relaxed in r²SCAN+rVV10", "program": "VASP 6.6.1", "settings": {"functional": "LAK"}, "run_in": "LAK", "in_general": "Each meta-GGA is self-consistent on the ground state's structure and magnetic order, without spin–orbit coupling. Against measured gaps, our mean signed errors for s–p semiconductors and for insulators over 4.5 eV were: TASK +0.1 and −0.5 eV, mTASK +0.4 and +0.5, LAK −0.2 and −2.4, HLE17 −0.3 and −1.7, and r²SCAN −0.6 and −2.5. All were low for oxides with empty d shells, and TASK averaged −0.7 in oxides and fluorides. VASP gives the levels, and our own scripts find the band edges. Any check in GPAW calls Libxc through a wrapper of our own for LAK and HLE17, and makes some of its PAW files afresh."}, "values": {"band_gap_in_LAK_in_eV": 0.66, "excess_of_the_least_direct_gap_over_the_band_gap_in_LAK_in_eV": 0.07}, "structure": {"cell": {"a": 13.411, "b": 7.923, "c": 8.559, "beta": 119.11}, "sites": [["Rb", "4i", 0.2265, 0, 0.7223], ["Au", "2a", 0, 0, 0], ["Au", "2d", 0, 0.5, 0.5], ["I", "4i", 0.2221, 0, 0.1485], ["I", "8j", 0.0355, 0.2625, 0.3094]], "relaxed_in": "r²SCAN+rVV10", "starting_structure": "a measured one from the Crystallography Open Database"}, "notes_on_the_results": {"notes": ["Band gap in LAK, by VASP, on the structure that r²SCAN+rVV10 gave: 0.66 eV, indirect, from a point near k = (0.67, 0, −0.44) to a point near k = (0, 0.5, 0). The least direct gap is 0.73 eV, at a point near k = (0, 0.5, 0). Here k is in the reciprocal axes of the conventional cell.", "Band gap in r²SCAN+rVV10 itself, by our DFT code in the ground state: 0.58 eV, indirect, from a point near k = (0.67, 0, −0.44) to a point near k = (0, 0.5, 0)."]}, "run_times": {"this_calculation": ["VASP, LAK ground state and band-edge search (10 atoms, 48 k-points): 12 min on 16 vCPUs (AMD EPYC)."]}}